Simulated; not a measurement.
{"formula": "MgSnN2", "space_group": "Pna2_1", "property": "point defect", "of": {"defect": "interstitial H"}, "method": {"name": "HSE06 supercell at one k-point, with the atoms held where r²SCAN left them after a search in PBEsol, and corrected for its size", "program": "VASP 6.6.1, with our DFT code for the band gap and the permittivities, and pydefect 0.10.1 for the correction", "known_error": "Hydrogen's levels were 0.09 eV from measured ones on average in eight semiconductors."}, "notes": ["Charges from +1 to −1 were calculated, in a supercell of 64 atoms whose images lie 10.6 Å apart. There, at one mean-value k-point, away from Γ, VASP relaxed eleven defect structures with PBEsol, and then, with r²SCAN, the best at each charge that the defect held. A relaxation stops, often at its first step in the second functional, once it is predicted to gain under 4 meV more in the first or 8 meV in the second, and that gain is counted. One that runs out of steps may have up to 50 meV left. The size correction (after Kumagai and Oba) uses a static permittivity of 8.8 to 10.4 by axis.", "Only its likeliest places were calculated, so a lower one may have been missed. Only the nearest neighbours are listed, so longer bonds may be left out.", "A shallow level's depth isn't the hybrid's own, since the model takes its mass and permittivity from the study in r²SCAN.", "The remaining notes are on the crystal's structure and ground state.", "The gap in r²SCAN is typically 20 to 30% too narrow, by our tests."], "caution": "Some of these results are doubtful; see the notes after them.", "values": {"host_band_gap_eV": 2.27, "stable_charges": [1, 0], "transition_levels": [{"charges": "+1/0", "above_valence_band_eV": 2.24, "below_conduction_band_eV": 0.03, "kind": "shallow donor"}]}, "structure": {"cell": {"a": 5.913, "b": 6.878, "c": 5.477}, "sites": [["Mg", "4a", 0.0831, 0.1246, 0], ["Sn", "4a", 0.0834, 0.6257, 0.0029], ["N", "4a", 0.0788, 0.6221, 0.382], ["N", "4a", 0.0852, 0.1276, 0.3843]], "relaxed_in": "r²SCAN", "starting_structure": "a calculated one from the Materials Project"}, "ground_state": {"method": "r²SCAN", "program": "our DFT code", "energy_above_hull_meV_per_atom": 0, "magnetic_order": "none"}, "notes_on_the_results": {"notes": ["VASP then ran HSE06 on two of the defect's structures and on the perfect cell, with the atoms held. Those are the states that were stable in r²SCAN or might become so, and the hybrid hasn't tested any other charge. The valence-band top is the perfect cell's highest level, moved by r²SCAN's step from its k-point to the true top, and the gap of 2.3 eV is HSE06's by our DFT code. These values leave out spin–orbit coupling, which hardly changes the ground state's gap.", "As the Fermi level rises through the gap, the defect's charge goes from +1 to 0. (+1/0) is shallow: no deeper state of its electron was found, and a hydrogen-like model with a calculated band mass of 0.19 free-electron masses binds it by roughly 0.029 eV. No negative state was found to be stable in the gap.", "Counting from the valence-band top, the study from r²SCAN's energies, in the same gap, has (+1/0) shallow, about 0.029 eV from the conduction-band bottom by a hydrogen-like model.", "At a charge of +1, it has 1 N at 1.04 Å.", "In HSE06 some of the charge is in a band at a charge of 0, so that state is left out.", "These further numbers aren't settled. A state at a charge of 0 isn't counted, since some of the charge is in a band. If it is counted, then by HSE06's own states, at +1 and 0, (+1/0) lies 0.62 eV inside the conduction band. The energy of so spread an electron depends on the cell. At its one k-point, the perfect crystal's lowest empty level lies 0.99 eV above the conduction-band bottom, and the electron gains up to 0.15 eV by exchange with itself."]}, "run_times": {"this_property": ["Our DFT code, r²SCAN single point (16 atoms, 48 k-points): 25 s on 4 vCPUs (AMD EPYC 7R43).", "Our DFT code, HSE06 single point (16 atoms, 54 k-points): 64 s on 16 vCPUs (Intel Xeon).", "Our DFT code, r²SCAN single point with band energies (16 atoms, 108 k-points, bands at 4 k-points): 27 s on 4 vCPUs (Intel Xeon Platinum 8488C).", "Our DFT code, r²SCAN DFPT Γ-point phonons, permittivity and Born charges with their ground state (16 atoms, 72 k-points, 294-point k-mesh for the density and further k-points of its own for the field's response): 64 s on 16 vCPUs (AMD EPYC).", "pydefect, finite-size charge corrections, 12 runs: 2 s each on 4 vCPUs, summing to 24 s.", "Its runs, timed or not, include those on the perfect crystal, and the semilocal search for the defect's structures."]}}